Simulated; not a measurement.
{"formula": "Zr5Pt3", "space_group": "P6_3/mcm", "property": "plasma frequency and Fermi velocity", "method": {"name": "r²SCAN", "program": "The DFT code and BoltzTraP2 26.3.1", "known_error": "In our tests on 28 metals, its plasma frequencies missed the measured ones by 13% in the median and were mostly too high, most of all in the magnets Fe and FeSn, at 1.7 and 2.6 times the measured."}, "notes": ["BoltzTraP2 interpolated the bands from 2500 irreducible k-points. The sums over the Fermi surface are at 300 K, without spin–orbit coupling. The plasma frequency is Drude's, unscreened. All electrons are taken to have one mean free path λ, which isn't calculated. Correlations that make electrons heavier are left out."], "values": {"plasma_frequency_eV": 2.51, "rms_fermi_velocity_1e5_m_per_s": 2.13, "resistivity_times_mean_free_path_1e-16_ohm_m2": 19.2, "lowest_plasma_frequency_eV": 1.79, "highest_plasma_frequency_eV": 3.54, "resistivity_times_mean_free_path_along_best_axis_1e-16_ohm_m2": 11.1, "resistivity_times_mean_free_path_along_worst_axis_1e-16_ohm_m2": 30.2}, "structure": {"cell": {"a": 8.274, "c": 5.371}, "sites": [["Zr", "4d", "1/3", "2/3", 0], ["Zr", "6g", 0.2468, 0, 0.25], ["Pt", "6g", 0.6039, 0, 0.25]], "relaxed_in": "r²SCAN", "starting_structure": "a calculated one from the Materials Project"}, "ground_state": {"method": "r²SCAN", "program": "dft", "energy_above_hull_meV_per_atom": 16, "magnetic_order": "none"}, "notes_on_the_results": {"notes": ["The plasma frequency is 1.79 eV in the ab plane and 3.54 along c, with a root mean square of 2.51. On their own k-mesh, these sums have 1.06 states per eV and atom at the Fermi level.", "The resistivity times λ is 30.2 × 10⁻¹⁶ Ω m² in the ab plane and 11.1 along c, with a harmonic mean of 19.2."]}, "run_times": {"this_property": ["r²SCAN single point with band energies, 15 runs (16 atoms, 200 k-points): from 10 s (bands at 35 k-points) to 52 s (bands at 625 k-points) on 16 vCPUs (AMD EPYC), summing to 7.8 min.", "BoltzTraP2, band interpolation and Boltzmann transport, 6 runs (16 atoms): from 3 s (14 bands, 35 irreducible k-points) to 76 s (15 bands, 2,500 irreducible k-points) on 4 vCPUs (AMD EPYC), summing to 1.7 min.", "Together these used 2.2 vCPU-hours."]}}